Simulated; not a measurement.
{"property": "formation energy and charge levels of a defect in a 2D semiconductor or insulator", "host": "monolayer TiS₃ (ZrSe₃ type)", "formula": "TiS3", "defect": "a vacancy on an outer site of S", "symbol": "v_S", "series": ["Atoms on an outer site of S, in monolayer TiS₃, with what is put in changing", "Monolayers with a vacancy on the site of an anion, with the host changing"], "method": "Plane-wave PAW DFT in our DFT code, on a free-standing monolayer that repeats only in its plane, with no symmetry and no vibrations. r²SCAN+rVV10 made 57 rough relaxations in a cell of 64 sites at one k-point, from different sites, remade bonds, random moves and net spins, and from the lowest neutral shapes among 120 relaxations in the learned potential PET-MAD and in another. r²SCAN+rVV10 relaxed the lowest few at each charge in the main cell of 192 sites at Γ, and HSE06, which has no dispersion here, relaxed the lowest few of those, and each charge's shape at the next. r²SCAN+rVV10 also tried HSE06's lowest. rev-vdW-DF2 relaxed only r²SCAN+rVV10's lowest, or failing that HSE06's. Each of these three functionals has its own lattice, which is held. Forces were brought under 0.025 eV/Å. The charges from −2 to +2 were tried. The screened hybrid is a single point on HSE06's structure. It is r²SCAN with a share of exact exchange that follows the sheet's calculated screening, from 8% at short range to 100% at long range. Spin–orbit coupling is only in the values that name it, which are single points with any moment along the normal. Each listed charge's lowest state in the main cell was tested by our DFT code's search for lower electronic states. A charged cell is corrected to a lone defect by our own form of the dielectric-slab correction (after Komsa and others, Phys. Rev. X 4, 031044), with r²SCAN+rVV10's static polarisabilities and the far atoms' potentials.", "lab_check_and_known_error": "This kind missed its lab check for levels, sites and ionisation energies, and passed it for the type of doping. The levels were measured by tunnelling in Mo and W dichalcogenides on substrates, while these sheets are free, and are themselves uncertain by 0.1 to 0.35 eV. With spin–orbit shifts added, HSE06's one-electron levels missed 21 measured depths by 0.30 eV on average (14% of the gap, against a mark of 10%), mostly by being shallower, and ordered 87% of clearly different pairs rightly. Its charge transition levels missed 12 by 0.29 eV (15%), the screened hybrid's by 0.27 (14%), and both ordered only 55% rightly. HSE06 had the measured type of doping in 24 of 26 cases, and the site, shape or spin in 10 of 14, some of them measured on thicker crystals, and two hosts' ionisation energies missed by 3% on average. Before doubtful measurements were set aside those were 25 of 29, 10 of 15 and, for three hosts, 6%. No formation energy was checked against a measurement. In r²SCAN+rVV10, and mostly in Mo and W dichalcogenides, a cell about twice as large moved formation energies and levels by 0.02 eV on average (under 1% of the mean energy or gap), though a shallow carrier's can move by 0.2. In that functional VASP repeated 49 formation energies to 0.02 eV on average (0.7% of their mean size), and 99 levels to under 0.01 eV (0.3% of the gap). In 59 cases from across this kind, a search with three times the starts found an HSE06 state that was over 0.1 eV lower (4% of a typical gap) at 10 of 195 charges, by up to 0.85 eV, though at none in a Mo or W dichalcogenide.", "definitions": "A defect counts as named while its guests stay near their sites and no other atom leaves its own by most of a bond. Other defects of the same atoms, such as swaps, weren't searched in full. Charge transition levels are thermodynamic, between the lowest shapes and spins found at each charge, and include the weakly screened energy of charging a sheet in vacuum. Of the band gaps, only the screened hybrid's and G₀W₀'s have that energy too, so a level just beyond another method's edge (a negative depth) can be inside a free sheet's gap. The screened hybrid's depths can be a few tenths of an eV too large, as its gap is mostly wider than G₀W₀'s and lacks spin–orbit coupling. A substrate or a dielectric would narrow the gap, and make donors and acceptors shallower. A carrier spreads over the cell if its mean weight on the outer half of the atoms is over 60% of that on all. A charge that is only such a carrier isn't counted, and a method that doesn't hold a charge has no value for its levels. A defect that is positive at mid-gap acts as a donor, and one that is negative as an acceptor, while a neutral one may still be a deep trap. There two charges are given where a level lies within 0.1 eV, and a neutral defect's spread carrier counts as given up. The screening length is 2π times the in-plane polarisability. One-electron levels are Kohn–Sham eigenvalues above that method's valence band, aligned by the far atoms with no charge correction. They're among the ten bands on either side of the last filled one, less those that spread over the cell. Without spin or spin–orbit coupling each holds two electrons. HSE06's solid reservoirs have r²SCAN+rVV10's cells, which are scaled to its own minimum unless they hold layers, chains or molecules. In a limit that is rich in one of the host's elements, the monolayer sets the other's, and no further compound is considered. A method in which the monolayer is unstable against its elements has no such limits. Heights count from the bent sheet, and nearest atoms are in Å from the defect's middle, with z along the normal. Moments are Hirshfeld's. A small v is a vacancy.", "notes": ["In r²SCAN+rVV10 the level to the charge +2 lies well inside the valence band, and isn't listed.", "At the charge +1, r²SCAN+rVV10 didn't hold a further hole at the defect.", "At the charge -1, r²SCAN+rVV10 didn't hold a further electron at the defect.", "At the charge -2, r²SCAN+rVV10 didn't hold a further electron at the defect."], "host_values": {"lattice_constants_Å": {"HSE06": [3.395, 5.007], "r²SCAN+rVV10": [3.401, 5.007], "rev-vdW-DF2": [3.396, 4.993]}, "bonds_in_HSE06_Å": {"S–S": [2.03], "Ti–S": [2.44, 2.47, 2.66]}, "band_gap_eV": {"HSE06": 1.09, "screened hybrid": 1.51, "r²SCAN+rVV10": 0.52, "rev-vdW-DF2": 0.3, "r²SCAN+rVV10 with spin–orbit coupling": 0.52, "G₀W₀ from r²SCAN, on HSE06's structure": 1.37}, "valence_band_from_the_vacuum_eV": {"HSE06": -5.76, "screened hybrid": -6.03, "r²SCAN+rVV10": -5.59, "rev-vdW-DF2": -5.58, "r²SCAN+rVV10 with spin–orbit coupling": -5.59}, "static_screening_length_in_r²SCAN+rVV10_Å": 69.6, "formation_energy_eV_per_formula_unit": {"HSE06": -4.48, "r²SCAN+rVV10": -4.47, "rev-vdW-DF2": -4.16}}, "formation_energy_when_neutral_eV": {"from α-S": {"HSE06": 0.19, "r²SCAN+rVV10": 0.26, "rev-vdW-DF2": 0.3}, "Ti-rich": {"HSE06": -1.3, "r²SCAN+rVV10": -1.23, "rev-vdW-DF2": -1.09}, "S-rich": {"HSE06": 0.19, "r²SCAN+rVV10": 0.26, "rev-vdW-DF2": 0.3}}, "charge_with_the_Fermi_level_at_mid_gap": {"HSE06": "0", "screened hybrid": "0", "r²SCAN+rVV10": "0", "rev-vdW-DF2": "0"}, "charges_stable_within_the_gap": {"HSE06": [0], "screened hybrid": [0]}, "charge_transition_levels": [], "agreement_of_the_methods": "HSE06, r²SCAN+rVV10 and rev-vdW-DF2 agree on the sign of the formation energy from the elements, and span 0.11 eV, or 37% of the largest. HSE06, screened hybrid, r²SCAN+rVV10 and rev-vdW-DF2 agree on its charge at mid-gap.", "states": [{"charge": 0, "method": "HSE06", "net_spin_μB": 0, "structure": "One S lies 1.01 Å sideways from a site of S, with 2 Ti at 2.31 Å. A site of S is empty, and around it Ti–Ti is 3.42 Å, against 3.40 Å in the perfect sheet. Those two sites are 2.02 Å apart, in one plane of atoms.", "Bader_charges_e": ["S -0.94"], "one_electron_levels_in_the_gap_eV": {"HSE06": [], "r²SCAN+rVV10 with spin–orbit coupling": []}, "nearest_atoms": ["S 0.00 0.00 2.76", "Ti -1.71 0.00 1.21", "Ti 1.71 0.00 1.21", "S 0.00 3.88 2.76", "S 0.00 -3.88 2.76", "S -1.68 2.47 0.40", "S 1.68 2.47 0.40", "S -1.68 -2.47 0.40", "S 1.68 -2.47 0.40", "S 0.00 0.00 -0.54", "S 3.35 1.01 2.75", "S -3.35 -1.01 2.75", "S -3.35 1.01 2.75", "S 3.35 -1.01 2.75"]}], "run_times": ["r²SCAN+rVV10 single point in our DFT code (64 atoms): 19 s on 4 vCPUs (AMD EPYC).", "r²SCAN+rVV10 rough relaxations of the search, up to eight in turn, in our DFT code, 14 runs (63 atoms): 33 to 1,112 s each on 4 vCPUs (AMD EPYC, Intel Xeon).", "relaxations with a learned potential, and not DFT (63 atoms): 8 s on one shared H100.", "relaxations with the learned potential PET-MAD, and not DFT (63 atoms): 153 s on 16 vCPUs (AMD EPYC).", "r²SCAN+rVV10 single point in our DFT code, 3 runs (191 to 192 atoms): 42 to 58 s each on 16 vCPUs (AMD EPYC).", "r²SCAN+rVV10 relaxation in our DFT code, 6 runs (191 atoms): 63 to 318 s each on 16 vCPUs (AMD EPYC, Intel Xeon).", "HSE06 single point in our DFT code (192 atoms): 14 s on one H200.", "HSE06 relaxation in our DFT code (191 atoms): 17 s on one H200.", "HSE06 search for a lower electronic state in our DFT code (191 atoms): 55 s on one H200.", "r²SCAN+rVV10 search for a lower electronic state in our DFT code (191 atoms): 420 s on 16 vCPUs (AMD EPYC).", "screened hybrid single point in our DFT code (192 atoms): 42 s on one H200.", "screened hybrid single point with a search for a lower electronic state in our DFT code (191 atoms): 65 s on one H200.", "rev-vdW-DF2 single point in our DFT code (192 atoms): 39 s on 16 vCPUs (AMD EPYC).", "rev-vdW-DF2 relaxation with a search for a lower electronic state in our DFT code (191 atoms): 67 s on 16 vCPUs (AMD EPYC).", "r²SCAN+rVV10 spin–orbit single point in our DFT code (192 atoms): 20 s on one H200.", "r²SCAN+rVV10 spin–orbit single point with a search for a lower electronic state in our DFT code (191 atoms): 27 s on one H200."]}